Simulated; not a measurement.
{"formula": "Ca2Zn7F18", "space_group": "P-1", "property": "relaxed structure and formation energy", "method": {"name": "r²SCAN", "program": "dft", "known_error": "On oxides and halides in our tests, it missed measured formation enthalpies by 0.07 eV per atom and volumes by 1% on average. Its competing phases and elements may have used any of our builds. Put on one zero, their energies agreed within 0.13 meV per atom in nine of ten, but about one magnetic run in fifty ended in another state."}, "notes": ["A learned potential took the relaxation's first steps, and DFT finished it. No distortion of lower symmetry was looked for, except any that an order of spins or orbitals brings, so the crystal may be unstable against one.", "The hull is built from a list of measured and predicted phases of these elements, in the same method. Most of those were relaxed by a learned potential and then loosely by DFT, which in a few left the potential's cell as it was.", "A label such as Zn1 counts that element's sites, in the structure's order.", "The formation energy is relative to fcc Ca, hcp Zn and F₂ molecules.", "Our list of phases has no other structure of this formula, so none was compared.", "The gap of a halide in r²SCAN is typically 25 to 35% too narrow, by our tests."], "values": {"formation_energy_eV_per_atom": -2.897, "energy_above_hull_meV_per_atom": 61, "cohesive_energy_eV_per_atom": 4.02, "band_gap_eV": 4.9, "gap_is_direct": false, "least_direct_gap_eV": 4.91, "density_g_per_cm3": 4.52, "volume_Å3_per_atom": 11.97, "magnetic_order": "none", "dimensions_of_bonding": 3, "is_polar": false, "nearest_neighbours_Å": {"Zn–F": 1.93, "Ca–F": 2.31}, "neighbours": {"Ca": "8 F at 2.31 to 2.73 Å", "Zn1, Zn2 and Zn4": "6 F at 1.96 to 2.13 Å [ZnF₆ octahedron, angles 78 to 111°]", "Zn3": "6 F at 1.93 to 2.30 Å [ZnF₆ octahedron, uneven bonds, angles 75 to 111°]", "F1, F4 and F9": "2 Zn at 1.96 to 2.02 Å (117 to 121° apart) and 1 Ca at 2.31 to 2.37 Å", "F2": "3 Zn (1 at 1.97, 1 at 2.00 and 1 at 2.05 Å)", "F3": "2 Zn at 1.93 and 2.01 Å (131° apart) and 1 Ca at 2.73 Å", "F5": "3 Zn (1 at 2.05, 1 at 2.07 and 1 at 2.13 Å) and 1 Ca at 2.68 Å", "F6": "3 Zn (1 at 2.03 and 2 at 2.05 Å)", "F7": "2 Zn at 2.06 and 2.30 Å and 2 Ca at 2.38 and 2.51 Å", "F8": "2 Zn at 2.04 and 2.11 Å (95° apart) and 1 Ca at 2.35 Å"}, "shortest_distances_of_other_pairs_Å": {"Zn–Zn": 3.06, "Ca–Zn": 3.3}, "lowest_mixture_of_other_formulas": [{"formula": "ZnF2", "space_group": "P4_2/mnm", "share_of_atoms": 0.778, "formation_energy_eV_per_atom": -2.591, "structure_is_from": "the Materials Project"}, {"formula": "CaF2", "space_group": "Fm-3m", "share_of_atoms": 0.222, "formation_energy_eV_per_atom": -4.245, "structure_is_from": "the Materials Project"}], "energy_above_that_mixture_meV_per_atom": 61}, "structure": {"cell": {"a": 6.643, "b": 7.16, "c": 7.447, "alpha": 92.78, "beta": 96.27, "gamma": 112.72}, "sites": [["Ca", "2i", 0.3408, 0.7614, 0.1357], ["Zn", "1a", 0, 0, 0], ["Zn", "2i", 0.1992, 0.3765, 0.7249], ["Zn", "2i", 0.205, 0.8619, 0.6663], ["Zn", "2i", 0.3818, 0.2947, 0.3711], ["F", "2i", 0.027, 0.2653, 0.9229], ["F", "2i", 0.0754, 0.1341, 0.2616], ["F", "2i", 0.105, 0.7522, 0.4151], ["F", "2i", 0.2019, 0.6428, 0.8272], ["F", "2i", 0.3042, 0.165, 0.619], ["F", "2i", 0.3114, 0.5161, 0.503], ["F", "2i", 0.3123, 0.0368, 0.951], ["F", "2i", 0.4597, 0.4955, 0.1791], ["F", "2i", 0.4712, 0.0694, 0.3131]], "relaxed_in": "r²SCAN", "before_relaxation": {"source": "a guess, made by putting other elements into another crystal's structure, and relaxing or resizing it with learned potentials", "space_group": "P-1", "cell": {"a": 6.68, "b": 7.102, "c": 7.468, "alpha": 93.77, "beta": 94.89, "gamma": 113.54}, "sites": [["Ca", "2i", 0.3368, 0.7546, 0.1343], ["Zn", "1a", 0, 0, 0], ["Zn", "2i", 0.1963, 0.3716, 0.723], ["Zn", "2i", 0.2062, 0.858, 0.665], ["Zn", "2i", 0.381, 0.2926, 0.3696], ["F", "2i", 0.0245, 0.2654, 0.9233], ["F", "2i", 0.0739, 0.1376, 0.2606], ["F", "2i", 0.1089, 0.7488, 0.4125], ["F", "2i", 0.2002, 0.6414, 0.8264], ["F", "2i", 0.2969, 0.161, 0.6135], ["F", "2i", 0.3129, 0.5172, 0.5052], ["F", "2i", 0.3142, 0.043, 0.9483], ["F", "2i", 0.4633, 0.495, 0.1801], ["F", "2i", 0.47, 0.0653, 0.3122]]}}, "notes_on_the_results": {"notes": ["Through its 8 F, Ca shares a face with 1 Zn, edges with 1 Ca and 4 Zn, and corners with 6 Zn. Through its 6 F, each Zn shares a face with 0 to 1 Ca, edges with 0 to 2 Ca and 1 to 3 Zn, and corners with 1 to 3 Ca and 4 to 6 Zn (Zn–F–Zn 117 to 131°).", "The relaxed crystal is itself among the listed phases, one built by analogy with a form of Ba₂Zn₇F₁₈.", "No moments survive from a start with parallel spins.", "The band gap is indirect, from the zone-boundary point k = (0.5, 0, 0) to Γ. The least direct gap lies at Γ. Here k is in the reciprocal axes of the conventional cell."]}, "run_times": {"relaxation_and_ground_state": ["The learned potential PET-MAD, first guess at the structure, which DFT may not use (27 atoms): 16 s on 4 vCPUs (AMD EPYC).", "r²SCAN single point, 2 runs (27 atoms): 12 s (36 k-points, spin-polarised) and 19 s (140 k-points) on 16 vCPUs (AMD EPYC).", "r²SCAN relaxation (27 atoms, 36 k-points, 5 steps): 22 s on 16 vCPUs (AMD EPYC).", "r²SCAN single point with band energies, 2 runs (27 atoms, 36 k-points): 10 s (bands at 14 k-points) and 23 s (bands at 140 k-points) on 16 vCPUs (AMD EPYC).", "Together these used 24 vCPU-minutes."]}}